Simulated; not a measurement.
{"series": "on α-cristobalite SiO₂(101) with 4.9 single silanols per nm²: first MMe₃ binds at O–H and loses Me as CH₄; and in this step the radical H takes a hydrogen from the grafted group's Me", "what_changes": "the central atom M", "about": "These values are gathered from the members' own records, and the series may have further members that aren't given here. A pair of members is compared in the methods that have both. The methods disagree on it if two put it in opposite orders, each by more than any stated margin, and it's otherwise too close to tell if one is within that margin. Signs are counted likewise. A percentage is null where the mean size is within the margin. Agreement between methods doesn't show that they're right.", "quantities": [{"quantity": "the barrier from the lowest earlier minimum on the surface to the saddle, in eV", "methods_and_checks": ["Plane-wave PAW DFT on slabs in VASP 6.6.1, with no zero-point terms. A learned potential proposed the structures, r²SCAN+rVV10 converged them, and any other method is a single point on those. This sort of step hasn't been checked against measurements. Where 17 of our saddles' energies from the gas were set against experiments, mostly for small molecules on silicon and metals, r²SCAN+rVV10 was off by 0.38 eV on average (70% of their mean size), and too low in 16. On the same structures the error was 0.30 eV (55%) in rev-vdW-DF2, 0.28 eV (51%) in RPBE. These checks, and any counts of repeated searches, are from calculations in our DFT code, another code. On our DFT code's structures for 81 cases, VASP's barriers and energies differed from that code's by a mean 0.016 eV in r²SCAN+rVV10 (1.4% of their mean size), by 0.009 eV or less in HSE06-D3(BJ) and RPBE (under 1%), and by 0.031 eV in rev-vdW-DF2 (3%). In the 38 quickest of 64 cases that were repeated whole, r²SCAN+rVV10's values differed by a median 0.013 eV (1%). But three of those searches ended with another path or site, and had values up to fourfold, or 1.5 eV, apart. RPBE has no dispersion term, so can put a state that dispersion binds, as it does a large adsorbed molecule, far too high. The methods' agreement is therefore also counted without it."], "members": [{"member": "Ga", "note": "Its radical was aimed by rule, with no wider search.", "r²SCAN+rVV10": 0.22, "HSE06-D3(BJ)": 0.35, "rev-vdW-DF2": 0.16, "RPBE": 0.24}, {"member": "In", "note": "Its radical was aimed by rule, with no wider search.", "r²SCAN+rVV10": 0.24, "HSE06-D3(BJ)": 0.37, "rev-vdW-DF2": 0.18, "RPBE": 0.26}], "agreement": {"margin": 0.03, "all methods but RPBE": {"on_each_member's_sign": {"agree": 2, "disagree": 0}, "on_each_pair's_order": {"agree": 0, "disagree": 0, "too_close_to_tell": 1}}, "all methods": {"on_each_member's_sign": {"agree": 2, "disagree": 0}, "on_each_pair's_order": {"agree": 0, "disagree": 0, "too_close_to_tell": 1}}, "HSE06-D3(BJ) against r²SCAN+rVV10": {"on_each_member's_sign": {"agree": 2, "disagree": 0}, "on_each_pair's_order": {"agree": 0, "disagree": 0, "too_close_to_tell": 1}, "mean_difference": 0.13, "mean_absolute_difference_as_percent_of_the_mean_size": 56.5, "mean_absolute_difference_in_changes_between_members_as_percent_of_their_mean_size": null}, "rev-vdW-DF2 against r²SCAN+rVV10": {"on_each_member's_sign": {"agree": 2, "disagree": 0}, "on_each_pair's_order": {"agree": 0, "disagree": 0, "too_close_to_tell": 1}, "mean_difference": -0.06, "mean_absolute_difference_as_percent_of_the_mean_size": 26.1, "mean_absolute_difference_in_changes_between_members_as_percent_of_their_mean_size": null}, "RPBE against r²SCAN+rVV10": {"on_each_member's_sign": {"agree": 2, "disagree": 0}, "on_each_pair's_order": {"agree": 0, "disagree": 0, "too_close_to_tell": 1}, "mean_difference": 0.02, "mean_absolute_difference_as_percent_of_the_mean_size": 8.7, "mean_absolute_difference_in_changes_between_members_as_percent_of_their_mean_size": null}}}, {"quantity": "the largest rise on the whole way from the reactants to the products, any desorption included, in eV", "methods_and_checks": ["Plane-wave PAW DFT on slabs in VASP 6.6.1, with no zero-point terms. A learned potential proposed the structures, r²SCAN+rVV10 converged them, and any other method is a single point on those. This sort of step hasn't been checked against measurements. Where 17 of our saddles' energies from the gas were set against experiments, mostly for small molecules on silicon and metals, r²SCAN+rVV10 was off by 0.38 eV on average (70% of their mean size), and too low in 16. On the same structures the error was 0.30 eV (55%) in rev-vdW-DF2, 0.28 eV (51%) in RPBE. These checks, and any counts of repeated searches, are from calculations in our DFT code, another code. On our DFT code's structures for 81 cases, VASP's barriers and energies differed from that code's by a mean 0.016 eV in r²SCAN+rVV10 (1.4% of their mean size), by 0.009 eV or less in HSE06-D3(BJ) and RPBE (under 1%), and by 0.031 eV in rev-vdW-DF2 (3%). In the 38 quickest of 64 cases that were repeated whole, r²SCAN+rVV10's values differed by a median 0.013 eV (1%). But three of those searches ended with another path or site, and had values up to fourfold, or 1.5 eV, apart. RPBE has no dispersion term, so can put a state that dispersion binds, as it does a large adsorbed molecule, far too high. The methods' agreement is therefore also counted without it."], "members": [{"member": "Ga", "note": "Its radical was aimed by rule, with no wider search.", "r²SCAN+rVV10": 0.22, "HSE06-D3(BJ)": 0.35, "rev-vdW-DF2": 0.16, "RPBE": 0.28}, {"member": "In", "note": "Its radical was aimed by rule, with no wider search.", "r²SCAN+rVV10": 0.24, "HSE06-D3(BJ)": 0.39, "rev-vdW-DF2": 0.18, "RPBE": 0.3}], "agreement": {"margin": 0.03, "all methods but RPBE": {"on_each_member's_sign": {"agree": 2, "disagree": 0}, "on_each_pair's_order": {"agree": 0, "disagree": 0, "too_close_to_tell": 1}}, "all methods": {"on_each_member's_sign": {"agree": 2, "disagree": 0}, "on_each_pair's_order": {"agree": 0, "disagree": 0, "too_close_to_tell": 1}}, "HSE06-D3(BJ) against r²SCAN+rVV10": {"on_each_member's_sign": {"agree": 2, "disagree": 0}, "on_each_pair's_order": {"agree": 0, "disagree": 0, "too_close_to_tell": 1}, "mean_difference": 0.14, "mean_absolute_difference_as_percent_of_the_mean_size": 60.9, "mean_absolute_difference_in_changes_between_members_as_percent_of_their_mean_size": null}, "rev-vdW-DF2 against r²SCAN+rVV10": {"on_each_member's_sign": {"agree": 2, "disagree": 0}, "on_each_pair's_order": {"agree": 0, "disagree": 0, "too_close_to_tell": 1}, "mean_difference": -0.06, "mean_absolute_difference_as_percent_of_the_mean_size": 26.1, "mean_absolute_difference_in_changes_between_members_as_percent_of_their_mean_size": null}, "RPBE against r²SCAN+rVV10": {"on_each_member's_sign": {"agree": 2, "disagree": 0}, "on_each_pair's_order": {"agree": 0, "disagree": 0, "too_close_to_tell": 1}, "mean_difference": 0.06, "mean_absolute_difference_as_percent_of_the_mean_size": 26.1, "mean_absolute_difference_in_changes_between_members_as_percent_of_their_mean_size": null}}}, {"quantity": "the saddle's energy from the gas, in eV", "methods_and_checks": ["Plane-wave PAW DFT on slabs in VASP 6.6.1, with no zero-point terms. A learned potential proposed the structures, r²SCAN+rVV10 converged them, and any other method is a single point on those. This sort of step hasn't been checked against measurements. Where 17 of our saddles' energies from the gas were set against experiments, mostly for small molecules on silicon and metals, r²SCAN+rVV10 was off by 0.38 eV on average (70% of their mean size), and too low in 16. On the same structures the error was 0.30 eV (55%) in rev-vdW-DF2, 0.28 eV (51%) in RPBE. These checks, and any counts of repeated searches, are from calculations in our DFT code, another code. On our DFT code's structures for 81 cases, VASP's barriers and energies differed from that code's by a mean 0.016 eV in r²SCAN+rVV10 (1.4% of their mean size), by 0.009 eV or less in HSE06-D3(BJ) and RPBE (under 1%), and by 0.031 eV in rev-vdW-DF2 (3%). In the 38 quickest of 64 cases that were repeated whole, r²SCAN+rVV10's values differed by a median 0.013 eV (1%). But three of those searches ended with another path or site, and had values up to fourfold, or 1.5 eV, apart. RPBE has no dispersion term, so can put a state that dispersion binds, as it does a large adsorbed molecule, far too high. The methods' agreement is therefore also counted without it."], "members": [{"member": "Ga", "note": "Its radical was aimed by rule, with no wider search.", "r²SCAN+rVV10": 0.2, "HSE06-D3(BJ)": 0.35, "rev-vdW-DF2": 0.14, "RPBE": 0.28}, {"member": "In", "note": "Its radical was aimed by rule, with no wider search.", "r²SCAN+rVV10": 0.22, "HSE06-D3(BJ)": 0.39, "rev-vdW-DF2": 0.17, "RPBE": 0.3}], "agreement": {"margin": 0.03, "all methods but RPBE": {"on_each_member's_sign": {"agree": 2, "disagree": 0}, "on_each_pair's_order": {"agree": 0, "disagree": 0, "too_close_to_tell": 1}}, "all methods": {"on_each_member's_sign": {"agree": 2, "disagree": 0}, "on_each_pair's_order": {"agree": 0, "disagree": 0, "too_close_to_tell": 1}}, "HSE06-D3(BJ) against r²SCAN+rVV10": {"on_each_member's_sign": {"agree": 2, "disagree": 0}, "on_each_pair's_order": {"agree": 0, "disagree": 0, "too_close_to_tell": 1}, "mean_difference": 0.16, "mean_absolute_difference_as_percent_of_the_mean_size": 76.2, "mean_absolute_difference_in_changes_between_members_as_percent_of_their_mean_size": null}, "rev-vdW-DF2 against r²SCAN+rVV10": {"on_each_member's_sign": {"agree": 2, "disagree": 0}, "on_each_pair's_order": {"agree": 0, "disagree": 0, "too_close_to_tell": 1}, "mean_difference": -0.055, "mean_absolute_difference_as_percent_of_the_mean_size": 26.2, "mean_absolute_difference_in_changes_between_members_as_percent_of_their_mean_size": null}, "RPBE against r²SCAN+rVV10": {"on_each_member's_sign": {"agree": 2, "disagree": 0}, "on_each_pair's_order": {"agree": 0, "disagree": 0, "too_close_to_tell": 1}, "mean_difference": 0.08, "mean_absolute_difference_as_percent_of_the_mean_size": 38.1, "mean_absolute_difference_in_changes_between_members_as_percent_of_their_mean_size": null}}}, {"quantity": "the adsorption energy, in eV", "methods_and_checks": ["Plane-wave PAW DFT on slabs in VASP 6.6.1, with no zero-point terms. A learned potential proposed the structures, r²SCAN+rVV10 converged them, and any other method is a single point on those. This sort of step hasn't been checked against measurements. Where 17 of our saddles' energies from the gas were set against experiments, mostly for small molecules on silicon and metals, r²SCAN+rVV10 was off by 0.38 eV on average (70% of their mean size), and too low in 16. On the same structures the error was 0.30 eV (55%) in rev-vdW-DF2, 0.28 eV (51%) in RPBE. These checks, and any counts of repeated searches, are from calculations in our DFT code, another code. On our DFT code's structures for 81 cases, VASP's barriers and energies differed from that code's by a mean 0.016 eV in r²SCAN+rVV10 (1.4% of their mean size), by 0.009 eV or less in HSE06-D3(BJ) and RPBE (under 1%), and by 0.031 eV in rev-vdW-DF2 (3%). In the 38 quickest of 64 cases that were repeated whole, r²SCAN+rVV10's values differed by a median 0.013 eV (1%). But three of those searches ended with another path or site, and had values up to fourfold, or 1.5 eV, apart. RPBE has no dispersion term, so can put a state that dispersion binds, as it does a large adsorbed molecule, far too high. The methods' agreement is therefore also counted without it."], "members": [{"member": "Ga", "note": "Its radical was aimed by rule, with no wider search.", "r²SCAN+rVV10": -0.02, "HSE06-D3(BJ)": 0.0, "rev-vdW-DF2": -0.02, "RPBE": 0.04}, {"member": "In", "note": "Its radical was aimed by rule, with no wider search.", "r²SCAN+rVV10": -0.02, "HSE06-D3(BJ)": 0.02, "rev-vdW-DF2": -0.01, "RPBE": 0.04}], "agreement": {"margin": 0.03, "all methods but RPBE": {"on_each_member's_sign": {"agree": 0, "disagree": 0, "too_close_to_tell": 2}, "on_each_pair's_order": {"agree": 0, "disagree": 0, "too_close_to_tell": 1}}, "all methods": {"on_each_member's_sign": {"agree": 0, "disagree": 0, "too_close_to_tell": 2}, "on_each_pair's_order": {"agree": 0, "disagree": 0, "too_close_to_tell": 1}}, "HSE06-D3(BJ) against r²SCAN+rVV10": {"on_each_member's_sign": {"agree": 0, "disagree": 0, "too_close_to_tell": 2}, "on_each_pair's_order": {"agree": 0, "disagree": 0, "too_close_to_tell": 1}, "mean_difference": 0.03, "mean_absolute_difference_as_percent_of_the_mean_size": null, "mean_absolute_difference_in_changes_between_members_as_percent_of_their_mean_size": null}, "rev-vdW-DF2 against r²SCAN+rVV10": {"on_each_member's_sign": {"agree": 0, "disagree": 0, "too_close_to_tell": 2}, "on_each_pair's_order": {"agree": 0, "disagree": 0, "too_close_to_tell": 1}, "mean_difference": 0.005, "mean_absolute_difference_as_percent_of_the_mean_size": null, "mean_absolute_difference_in_changes_between_members_as_percent_of_their_mean_size": null}, "RPBE against r²SCAN+rVV10": {"on_each_member's_sign": {"agree": 0, "disagree": 0, "too_close_to_tell": 2}, "on_each_pair's_order": {"agree": 0, "disagree": 0, "too_close_to_tell": 1}, "mean_difference": 0.06, "mean_absolute_difference_as_percent_of_the_mean_size": null, "mean_absolute_difference_in_changes_between_members_as_percent_of_their_mean_size": null}}}, {"quantity": "the reaction energy, in eV", "methods_and_checks": ["Plane-wave PAW DFT on slabs in VASP 6.6.1, with no zero-point terms. A learned potential proposed the structures, r²SCAN+rVV10 converged them, and any other method is a single point on those. This sort of step hasn't been checked against measurements. Where 17 of our saddles' energies from the gas were set against experiments, mostly for small molecules on silicon and metals, r²SCAN+rVV10 was off by 0.38 eV on average (70% of their mean size), and too low in 16. On the same structures the error was 0.30 eV (55%) in rev-vdW-DF2, 0.28 eV (51%) in RPBE. These checks, and any counts of repeated searches, are from calculations in our DFT code, another code. On our DFT code's structures for 81 cases, VASP's barriers and energies differed from that code's by a mean 0.016 eV in r²SCAN+rVV10 (1.4% of their mean size), by 0.009 eV or less in HSE06-D3(BJ) and RPBE (under 1%), and by 0.031 eV in rev-vdW-DF2 (3%). In the 38 quickest of 64 cases that were repeated whole, r²SCAN+rVV10's values differed by a median 0.013 eV (1%). But three of those searches ended with another path or site, and had values up to fourfold, or 1.5 eV, apart. RPBE has no dispersion term, so can put a state that dispersion binds, as it does a large adsorbed molecule, far too high. The methods' agreement is therefore also counted without it."], "members": [{"member": "Ga", "note": "Its radical was aimed by rule, with no wider search.", "r²SCAN+rVV10": -0.15, "HSE06-D3(BJ)": 0.03, "rev-vdW-DF2": -0.16, "RPBE": -0.14}, {"member": "In", "note": "Its radical was aimed by rule, with no wider search.", "r²SCAN+rVV10": -0.11, "HSE06-D3(BJ)": 0.08, "rev-vdW-DF2": -0.1, "RPBE": -0.08}], "agreement": {"margin": 0.03, "all methods but RPBE": {"on_each_member's_sign": {"agree": 0, "disagree": 1, "too_close_to_tell": 1}, "on_each_pair's_order": {"agree": 1, "disagree": 0}}, "all methods": {"on_each_member's_sign": {"agree": 0, "disagree": 1, "too_close_to_tell": 1}, "on_each_pair's_order": {"agree": 1, "disagree": 0}}, "HSE06-D3(BJ) against r²SCAN+rVV10": {"on_each_member's_sign": {"agree": 0, "disagree": 1, "too_close_to_tell": 1}, "on_each_pair's_order": {"agree": 1, "disagree": 0}, "mean_difference": 0.185, "mean_absolute_difference_as_percent_of_the_mean_size": 142.3, "mean_absolute_difference_in_changes_between_members_as_percent_of_their_mean_size": 25.0}, "rev-vdW-DF2 against r²SCAN+rVV10": {"on_each_member's_sign": {"agree": 2, "disagree": 0}, "on_each_pair's_order": {"agree": 1, "disagree": 0}, "mean_difference": 0.0, "mean_absolute_difference_as_percent_of_the_mean_size": 7.7, "mean_absolute_difference_in_changes_between_members_as_percent_of_their_mean_size": 50.0}, "RPBE against r²SCAN+rVV10": {"on_each_member's_sign": {"agree": 2, "disagree": 0}, "on_each_pair's_order": {"agree": 1, "disagree": 0}, "mean_difference": 0.02, "mean_absolute_difference_as_percent_of_the_mean_size": 15.4, "mean_absolute_difference_in_changes_between_members_as_percent_of_their_mean_size": 50.0}}}]}